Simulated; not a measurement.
{"formula": "SrIr3", "space_group": "R-3m", "property": "orbital make-up of the electronic states", "method": {"name": "r²SCAN, with Löwdin's projections of the states", "program": "our DFT code", "known_error": "In our tests on 61 crystals, our DFT code and VASP agreed within 0.05 eV on a centre and 1 point on a share nine times in ten, but another choice of orbitals often changes a share by 10 to 60% of itself, and typically moves a centre by 0.1 eV, or by 0.3 for an early metal's d and 0.7 for a metal's p."}, "notes": ["Our DFT code projects the states on free atoms' orbitals, made orthogonal by Löwdin's method, and our own script averages over energy, so counts and shares are approximate.", "A shell's centre is the mean energy of the middle 80% of its filled states, over all its element's atoms, and its marks are the means around their 10% and 90% points. Its count includes its share of the bonds, so a formally empty shell has one too.", "Energies are from the Fermi level, and states are counted down to −12 eV. A shell may have gaps between its marks, so its centre is a mean and needn't be a level. Weight in a distant band can pull a mark far out, and the centre too.", "Densities of states are of both spins, and are converged to about 5%, except beside narrow peaks and in dips. Those at the Fermi level are averaged over about 0.1 eV, so beside a steep edge they take in its tail.", "The rest of the states lies in shells that aren't named, such as most elements' outer s, or in no orbital, as between the atoms. Most metals' empty p shells aren't projected on, so their neighbours' counts and shares take in part of that weight.", "The empty d shell of Sr is projected on for the shares, and not for the counts.", "The d shell of Sr is wide enough to take in part of the neighbours' states, so its weight at the Fermi level can be too high.", "These states are calculated without spin–orbit coupling, which would split Ir 5d."], "structure": {"cell": {"a": 5.436, "c": 26.174}, "sites": [["Sr", "3a", 0, 0, 0], ["Sr", "6c", 0, 0, 0.1412], ["Ir", "3b", 0, 0, 0.5], ["Ir", "6c", 0, 0, 0.3298], ["Ir", "18h", 0.1613, 0.8387, 0.4126]], "relaxed_in": "r²SCAN", "starting_structure": "a calculated one from the Alexandria database"}, "values": {"filled_shells": {"Ir 5d": {"electrons_per_atom": 8.0, "centre_eV": -2.75, "lower_mark_eV": -5.3, "upper_mark_eV": -0.5}}, "states_at_the_fermi_level_per_eV_per_atom": 0.98, "mean_states_per_eV_per_atom_in_ranges_from_the_fermi_level": {"−1.5 to 0 eV": 1.3, "−0.3 to 0 eV": 1.17, "0 to 0.3 eV": 0.69, "0 to 1.5 eV": 0.57}, "shares_at_the_fermi_level_percent": {"Ir 5d": 88, "Sr 4d": 5, "the rest": 6}, "states_at_the_fermi_level_per_eV_per_atom_of_its_element": {"Sr 4d": 0.2, "Ir 5d": 1.16}}, "ground_state": {"method": "r²SCAN", "program": "our DFT code", "energy_above_hull_meV_per_atom": 86, "magnetic_order": "none"}, "notes_on_the_results": {"notes": ["Within 1.5 eV of the Fermi level the density of states, per eV and atom and averaged over about 0.1 eV, is highest (1.96) at −0.60 eV. Within 1.5 eV of the Fermi level it is lowest (0.43) at +1.00 eV."]}, "run_times": {"this_property": ["Our DFT code, r²SCAN single point with density of states, 2 runs (12 atoms, 8×8×8 k-mesh, 14×14×14 k-mesh for the density of states): 30 to 65 s each on 16 vCPUs.", "Of these, the runs added for the analysis of the shells (methods run: r²SCAN) used 17 vCPU-minutes.", "Of these, the runs added for the analysis of the Fermi level (methods run: r²SCAN) used 8.0 vCPU-minutes.", "A calculation may also rest on runs that weren't added for it."]}}